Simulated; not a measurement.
{"formula": "Al", "space_group": "P6_3/mmc", "property": "dilute substitutional solute", "of": {"solute": "Sn"}, "method": {"name": "r²SCAN supercell, relaxed in a fixed cell and corrected for its strain", "program": "dft", "known_error": "In pure non-magnetic metals, plain r²SCAN missed 22 measured heats of solution by 0.13 eV on average and up to 0.5, 32 changes of volume by 0.6 Å³ and up to 3.8, with transition metals' the worst, and 18 bindings with a vacancy by 0.07 eV and up to 0.2, and all three heats at saturation were 0.3 to 0.7 eV too high."}, "notes": ["One atom of Sn took the place of one of Al in a supercell of 48 atoms that repeats every 9.3 Å, and the atoms were relaxed in the fixed cell."], "caution": "The crystal's structure or ground state is in some doubt; see the notes after the results.", "structure": {"cell": {"a": 2.818, "c": 4.658}, "sites": [["Al", "2c", "1/3", "2/3", 0.25]], "relaxed_in": "r²SCAN", "starting_structure": "a calculated one from the Materials Cloud three-dimensional crystals database, as copied in the data set Massive Atomic Diversity"}, "values": {"replaces": "Al", "heat_of_solution_from_its_element_eV": 1.12, "the_same_with_the_replaced_atom_put_in_its_reference_form_eV": 1.08, "heat_of_solution_at_saturation_eV": null, "change_of_volume_Å3_per_solute_atom": 11.6, "strongest_binding_with_a_neighbouring_vacancy_eV": 0.26}, "ground_state": {"method": "r²SCAN", "program": "dft", "energy_above_hull_meV_per_atom": 39, "magnetic_order": "none"}, "notes_on_the_results": {"notes": ["Its heat of solution is 1.12 eV, counted from grey Sn (space group Fd-3m). None of the compounds of Sn that were calculated would form first, so the heat at saturation is the same. The higher the heat at saturation, the less dissolves. The host lies 39 meV per atom above the reference form of its element. The replaced atom is counted as joining the host itself, but the solute's chemical potential at saturation is the one beside that form, so where a compound sets it, that heat is lower than it would be beside the host. r²SCAN puts grey tin about 0.1 eV too low beside the metal, which raises a heat that is counted from it. The heat at saturation isn't settled for this form of the host, and is only for information.", "Relaxing moves the nearest atoms: 12 Al by 0.08 Å outwards. The Sn stays on the site, and as nearest neighbours has 12 Al at 2.89 to 2.92 Å. By the cell's stress and the host's bulk modulus, each atom of Sn would swell the crystal by 11.6 Å³, or 72% of a mean atom's volume. For the fixed cell's strain, 0.03 eV has been taken off its energy there. For a large misfit, larger cells changed the heats by up to 0.2 eV in our three tests, and may change them by more. This state has no moments, and no run started with one on the solute.", "Its binding energy with a vacancy of Al at 2.82 Å is 0.26 eV, so they attract. There the Sn moves 0.24 Å towards the empty site. With other neighbours it is 0.25 eV for Al at 2.84 Å. Each is counted from the solute and the vacancy in cells of their own, with every cell corrected for its strain.", "No site between the atoms was calculated. Each cell was relaxed again after the Sn, or a lone vacancy's neighbour, had been pushed 0.3 Å off its place, so that no symmetry could hold it. That gained no more than 0.02 eV. A lower form may still have been missed. Zero-point motion and the entropy of vibrations are left out.", "The remaining notes are on the crystal's structure and ground state.", "Another structure of this formula, a measured one (COD 9012002) in space group Fm-3m, lies 38 meV per atom below the crystal."]}, "run_times": {"this_property": ["Choice of a supercell: 3 s on 16 vCPUs (AMD EPYC).", "r²SCAN single point, 3 runs (2 atoms, 6,048 k-points): 6 s each on 4 vCPUs (AMD EPYC), summing to 18 s.", "r²SCAN single point, 4 runs (252 k-points): from 32 s (48 atoms) to 77 s (47 atoms) on 16 vCPUs (AMD EPYC), summing to 3.5 min.", "r²SCAN relaxation in a fixed cell, 12 runs (3×3×3 k-mesh): from 11 s (47 atoms, 4 steps) to 35 s (47 atoms, 5 steps) on 16 vCPUs (AMD EPYC), summing to 4.5 min.", "Together these used 2.2 vCPU-hours.", "Its runs, timed or not, include those on the perfect crystal, but not any shared ones behind its elements' energies and its competing phases."]}}